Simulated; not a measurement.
{"formula": "Ti2CoNiRh2Al2", "space_group": "P-4m2", "property": "Bader charges", "method": {"name": "r²SCAN, with Bader's analysis of the density", "program": "our DFT code", "known_error": "In our tests on over 100 crystals, our DFT code's and VASP's mean charges of an element differed by 0.01 e in the median, and by about 0.3 e at most, in perchlorates, where our DFT code's match a calculation with all the electrons."}, "notes": ["Sites are numbered by element in the order of the structure's list, and are given only where an element's atoms differ by 0.05 e or more.", "A Bader charge is not an oxidation state: in a salt it's usually smaller, and in an alloy it also counts how the atoms share the space.", "Our own script averages the atoms' charges, and gives any maximum of the density on a bond between two like atoms of a non-metal or metalloid to those atoms.", "Electrons between the atoms, as in an electride, count as an atom's unless the density has a maximum there.", "The remaining notes are on the crystal's structure and ground state.", "r²SCAN puts the magnetic metals Cr, Fe and Co too low in energy beside many of their compounds, so one that has been made can seem unstable, most of all where that element is among its competing phases.", "r²SCAN can give a metal moments that are too large, or that the real one lacks, and can choose the wrong order."], "values": {"mean_charges_e": {"Ti": 1.47, "Co": -0.92, "Ni": -1.0, "Rh": -2.22, "Al": 1.72}, "charges_of_unlike_sites_e": {"Rh1": -2.25, "Rh2": -2.2}, "mean_basin_volumes_Å3": {"Ti": 9.2, "Co": 15.3, "Ni": 15.3, "Rh": 22.3, "Al": 6.6}}, "structure": {"cell": {"a": 4.227, "c": 5.977}, "sites": [["Ti", "2g", 0, 0.5, 0.2488], ["Co", "1a", 0, 0, 0], ["Ni", "1c", 0.5, 0.5, 0.5], ["Rh", "1b", 0.5, 0.5, 0], ["Rh", "1d", 0, 0, 0.5], ["Al", "2g", 0, 0.5, 0.7501]], "relaxed_in": "r²SCAN", "starting_structure": "a calculated one from the Open Quantum Materials Database"}, "ground_state": {"method": "r²SCAN", "program": "our DFT code", "energy_above_hull_meV_per_atom": 18, "magnetic_order": "antiferromagnetic"}, "run_times": {"this_property": ["Our DFT code, r²SCAN single point with Bader charges (16 atoms, 432 k-points, spin-polarised): 80 s on 16 vCPUs (AMD EPYC)."]}}